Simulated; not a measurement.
{"formula": "ThSi2", "space_group": "P6/mmm", "property": "relaxed structure and ground state", "method": {"name": "r²SCAN+D4", "program": "dft", "in_general": "The crystal is relaxed with density functional theory in a plane-wave PAW code, using r²SCAN+D4, with spin. That is r²SCAN, a meta-GGA functional, with the D4 correction for dispersion forces. DFT starts from a learned potential's guess (PET-MAD or PET-OMat) where that lies near the starting structure, and from the starting structure too where the guess goes far. A few collinear magnetic orders are tried wherever a moment survives, and the relaxation keeps the starting symmetry unless such an order lowers it. All this is at 0 K, for perfectly ordered crystals, without zero-point energy, spin–orbit coupling or a Hubbard U. D4 adds an attraction between pairs of atoms, whose strength goes by their elements, their numbers of neighbours and their estimated charges, and a term for triples. For many elements the pairs' strength can change abruptly with the number of neighbours, which put steps of up to 40 meV per atom in the energies of their measured crystals as we scaled the cells. Such steps turned up with Be, Na, Mg, K, Ca, Cr, Mn, Fe, Co, Ni, Rb, Sr, Tc, Ru, Pd, In, Sn, Cs, Ba, Eu, Re, Os, Tl and Pb, though seldom with some of them. Smaller ones, of up to about 7 meV per atom, also turned up with some of the other elements, most often Mo and W.", "caveats": ["Real samples usually lack some of their Si. This is the ideal structure, with none missing."]}, "notes": ["Thorium has no stable isotope, so this crystal is radioactive."], "values": {"volume_Å3_per_atom": 20.21, "density_g_per_cm3": 7.89, "formation_energy_eV_per_atom": -0.654, "band_gap_eV": 0.0, "magnetic_order": "none"}, "structure": {"cell": {"a": 4.098, "c": 4.169}, "sites": [["Th", "1a", 0, 0, 0], ["Si", "2d", "1/3", "2/3", 0.5]], "relaxed_in": "r²SCAN+D4", "starting_structure": "a measured one from the Crystallography Open Database", "before_relaxation": {"space_group": "P6/mmm", "cell": {"a": 4.136, "c": 4.126}, "sites": [["Th", "1a", 0, 0, 0], ["Si", "2d", "1/3", "2/3", 0.5]]}}, "measured": ["Measured at an unlisted temperature: a = 4.136 Å and c = 4.126 Å (Brown, Acta Crystallographica 14, 860, 1961; COD 2310354). The relaxed volume is 0.8% smaller."], "notes_on_the_results": {"notes": ["Relaxed ThSi₂: space group P6/mmm, 3 atoms in the primitive cell, 20.21 Å³ per atom, 7.89 g/cm³", "Neighbours: Th has 12 Si at 3.15 Å. Si has 3 Si at 2.37 Å and 6 Th at 3.15 Å.", "Formation energy: −0.654 eV per atom, from fcc Th (space group Fm-3m) and Si (space group Fd-3m).", "Magnetism: no moments. No lower state came from starting with parallel or opposed spins.", "Band gap (r²SCAN+D4): none, so it is a metal. The density of states at the Fermi level, averaged over about 0.1 eV, is 0.43 per eV per atom."]}, "run_times": {"this_calculation": ["r²SCAN+D4 single point, 11 runs: from 4 s (3 atoms, 9×9×9 k-mesh, light settings) to 15 s (6 atoms, 500 k-points, spin-polarised, light settings) on 4 vCPUs, summing to 78 s.", "r²SCAN+D4 relaxation (3 atoms, 9×9×9 k-mesh, 6 steps): 8 s on 4 vCPUs (Intel Xeon).", "r²SCAN+D4 relaxation (3 atoms, 16×16×16 k-mesh, 5 steps): 10 s on 16 vCPUs (Intel Xeon).", "r²SCAN+D4 single point with band energies (3 atoms, 10×10×10 k-mesh, bands at 278 k-points): 9 s on 4 vCPUs (Intel Xeon).", "Together these used 9.0 vCPU-minutes."]}}